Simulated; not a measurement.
{"title": "C₂H₅* → H* + C₂H₄(g), at two bonded surface atoms (Si–C₂H₅ and C–H) on otherwise H-covered 4H-SiC(11-20)", "sort": "β-hydride elimination", "process": "epitaxy on 4H-SiC from the vapour, or its doping, pretreatment or contamination", "equation": "C₂H₅* → H* + C₂H₄(g)", "surface": "H-covered 4H-SiC(11-20): the unreconstructed a-plane. Each dangling bond bears H, except at the reacting site. The site is two bonded surface atoms (Si and C), of which the first bears C₂H₅ and the second H. In the equation, * marks a group on the surface.", "series": [{"series": "β-hydride elimination, as the face changes (reaction: C₂H₅* → H* + C₂H₄(g); crystal: 4H-SiC; cover of the other sites: H; other atom's group: H)", "what_changes": "the face", "here": "(11-20), at two bonded surface atoms (Si–C₂H₅ and C–H)"}], "method": {"slab": "The slab has 5 atomic layers, and was built at the bulk's r²SCAN+rVV10 lattice constants. Its lowest layer is held, as is the underside's ending of H. The top's reconstruction and cover were chosen, and weren't tested against others. For this record DFT relaxed all but the 32 held atoms of the slab's 118 (Si₄₀C₄₂H₃₆), in a periodic cell of 10.65 by 10.07 Å at 90° (1.07 nm²) that is 25 Å high.", "dft": "Plane-wave PAW DFT in our DFT code, with a cutoff of 510 eV (around which the plane waves fade out), a 2×2 mesh of k-points shifted from Γ by 0.5 and 0.5 of a step, Gaussian smearing of 0.02 eV and a dipole correction. Each gas is one molecule in a box, at the same cutoff. Structures were converged on r²SCAN+rVV10's own forces, to 0.03 eV/Å unless a doubt says otherwise, by our optimiser, in which a learned potential only chooses the next point. Each energy is then a single point with a search for lower electronic states, magnetic ones included. The values in HSE06-D3(BJ), rev-vdW-DF2 and RPBE are such single points on r²SCAN+rVV10's structures, and not those methods' own minima or saddles. RPBE has no dispersion term, so can put a state that dispersion binds, as it does a large adsorbed molecule, far too high.", "search": "Paths were searched with the potential PET-MAD (PET-MAD-S 1.6, learned from r²SCAN without spin), with D3(BJ) added. From 1 choice of reacting atoms it relaxed 99 poses with the bonds half made, tried to climb from 7 of them to saddles, and drove the bonds from 10 other starts, and found 10 paths, repeats included. One of the lowest paths was then tried in DFT. Each saddle has a negative curvature in DFT, and was followed down on both sides. A lower path, or another reaction altogether, may exist.", "clusters": "A value “on a cluster” is the slab's in HSE06-D3(BJ), plus the named method's less HSE06-D3(BJ)'s on C5H14Si, which is cut from each structure around the reacting atoms, with H on its 7 cut bonds. A gas is its own cluster. Those runs are our DFT code's, all-electron and scalar-relativistic, with the functionals in x2c-TZVPPall with added diffuse functions, and with no counterpoise correction. CCSD(T) is on restricted Hartree–Fock orbitals, with a frozen core and frozen natural orbitals, in x2c-TZVPPall, and MP2 adds the step to x2c-QZVPPall with diffuse functions, without extrapolating. Whatever the cluster leaves out, such as most of a molecule's binding by dispersion, stays the hybrid's. As a test of the cut, the change from r²SCAN+rVV10 to HSE06-D3(BJ) in the barrier differs by 0.01 eV between cluster and slab, or 0% of that value.", "zero_point_terms": "They are harmonic, from the vibrations of 13 atoms at and around the reacting bonds, with all the others held. Each is for r²SCAN+rVV10's own states, and needn't suit a method whose value is between others.", "warnings": "The optimiser's points go through the program's interface for dynamics, which can warn of a trajectory's energy whenever the search jumps to an unrelated structure. A real change of electronic state at a given structure shows against its single point, and is then listed as a doubt."}, "known_errors": ["Too few measurements were found to check this sort of step. Against 2 barriers to ethylene's leaving from ethyl groups on Si(001), with and without Ge, with zero-point terms added and the lowest of our mechanisms for each, r²SCAN+rVV10 was off by 0.06 eV on average (3% of their mean size), and too high in 1. On the same structures the error was 0.17 eV (9%) in HSE06-D3(BJ), 0.16 eV (8%) in rev-vdW-DF2, 0.59 eV (31%) in RPBE. Both references rest on desorption peaks with an assumed prefactor, and are uncertain by about 15%.", "In 94 random steps of this kind, a second search with two to four times the tries found a path more than 0.1 eV lower, or one with no barrier, in 6, where barriers averaged 1.0 eV. Six slower ones hadn't ended, and neither search can find a mechanism that wasn't among its routes.", "On our structures, mostly of non-metals, VASP's single points repeated 133 of r²SCAN+rVV10's barriers to 0.008 eV on average (1% of their mean size), and 159 reaction energies to 0.012 eV (1%). A finer k-mesh moved such values by under 0.01 eV on average (under 1%), and by 0.17 eV at most.", "Energies are electronic ones, extrapolated to no smearing, with no zero-point, thermal or entropy terms and no spin–orbit coupling. They hold for this slab and coverage, and the slab's size wasn't varied for this case."], "reacting_bonds": {"site_and_mechanism": "the group's β H atom goes to the Si atom that bore the alkyl", "bonds_to_form": ["H115–Si9"], "bonds_to_break": ["C113–H115", "Si9–C112"], "bonds_free_to_break_or_stay": ["Si9–C113"]}, "outcome": "One saddle was found on the path.", "values": [{"quantity": "barrier", "definition": "The energy of the saddle less that of the surface before the step.", "eV": {"r²SCAN+rVV10": 4.61, "CCSD(T) on a cluster": 4.87, "HSE06-D3(BJ)": 4.69, "rev-vdW-DF2": 4.4, "RPBE": 4.38, "ωB97M-V on a cluster": 4.79}, "agreement": "The slab's 3 methods with dispersion span 0.29 eV, or 6% of r²SCAN+rVV10's value.", "zero_point_term_to_add_eV": {"r²SCAN+rVV10": -0.19}}, {"quantity": "reverse barrier", "definition": "The energy of the saddle less that of the path's end.", "eV": {"r²SCAN+rVV10": 3.28, "CCSD(T) on a cluster": 3.64, "HSE06-D3(BJ)": 3.3, "rev-vdW-DF2": 3.21, "RPBE": 3.49, "ωB97M-V on a cluster": 3.5}, "agreement": "The slab's 3 methods with dispersion span 0.09 eV, or 3% of r²SCAN+rVV10's value.", "zero_point_term_to_add_eV": {"r²SCAN+rVV10": -0.04}}, {"quantity": "reaction energy", "definition": "The energy of the products apart less that of the surface before the step. It's negative where the step releases energy. The surface after was relaxed from this path's end, and may not be in its lowest form.", "eV": {"r²SCAN+rVV10": 1.52, "CCSD(T) on a cluster": 1.47, "HSE06-D3(BJ)": 1.64, "rev-vdW-DF2": 1.38, "RPBE": 0.8, "ωB97M-V on a cluster": 1.53}, "agreement": "The slab's 3 methods with dispersion agree on the sign, and span 0.26 eV, or 17% of r²SCAN+rVV10's value. RPBE, without dispersion, has the same sign as r²SCAN+rVV10.", "zero_point_term_to_add_eV": {"r²SCAN+rVV10": -0.18}}, {"quantity": "reaction energy before anything leaves", "definition": "The energy of the path's end less that of the surface before the step.", "eV": {"r²SCAN+rVV10": 1.33, "CCSD(T) on a cluster": 1.24, "HSE06-D3(BJ)": 1.39, "rev-vdW-DF2": 1.19, "RPBE": 0.9, "ωB97M-V on a cluster": 1.3}, "agreement": "The slab's 3 methods with dispersion agree on the sign, and span 0.20 eV, or 15% of r²SCAN+rVV10's value. RPBE, without dispersion, has the same sign as r²SCAN+rVV10.", "zero_point_term_to_add_eV": {"r²SCAN+rVV10": -0.15}}, {"quantity": "desorption energy of what leaves", "definition": "The energy of the products apart less that of the path's end. It includes the surface's relaxation afterwards, and no barrier to it was searched for.", "eV": {"r²SCAN+rVV10": 0.2, "CCSD(T) on a cluster": 0.24, "HSE06-D3(BJ)": 0.25, "rev-vdW-DF2": 0.19, "RPBE": -0.1, "ωB97M-V on a cluster": 0.23}, "agreement": "The slab's 3 methods with dispersion agree on the sign, and span 0.06 eV, or 30% of r²SCAN+rVV10's value. RPBE, without dispersion, has the opposite sign to r²SCAN+rVV10.", "zero_point_term_to_add_eV": {"r²SCAN+rVV10": -0.03}}], "rate_constants": {"about": "log₁₀ of rates in s⁻¹ over one saddle at one site, by harmonic transition-state theory. Each takes its method's energies, and r²SCAN+rVV10's quantum vibrations of the atoms that the zero-point terms cover, with those under 50 cm⁻¹ raised to that. The spread is that of the methods with dispersion. It isn't the whole error, since tunnelling, other paths, anharmonic motion and the other atoms' entropy are left out. None is given where a barrier is too low for the theory, or from a molecule that the method binds by under 3kT. They haven't been checked against measurements, and aren't rates of growth or etching.", "tables": [{"of": "From the surface before the step over the saddle.", "rates": [{"celsius": 1100, "log10_per_second": {"r²SCAN+rVV10": -2.7, "CCSD(T) on a cluster": -3.6, "HSE06-D3(BJ)": -3.0, "rev-vdW-DF2": -1.9, "RPBE": -1.8, "ωB97M-V on a cluster": -3.3}, "spread_in_decades": 1.7}, {"celsius": 1350, "log10_per_second": {"r²SCAN+rVV10": -0.1, "CCSD(T) on a cluster": -0.9, "HSE06-D3(BJ)": -0.4, "rev-vdW-DF2": 0.5, "RPBE": 0.6, "ωB97M-V on a cluster": -0.7}, "spread_in_decades": 1.4}, {"celsius": 1600, "log10_per_second": {"r²SCAN+rVV10": 1.8, "CCSD(T) on a cluster": 1.1, "HSE06-D3(BJ)": 1.5, "rev-vdW-DF2": 2.3, "RPBE": 2.4, "ωB97M-V on a cluster": 1.3}, "spread_in_decades": 1.2}]}]}, "states": {"about": "All of these are r²SCAN+rVV10's, unless a key names another method. An atom's number is its place in the cell, and a bonded neighbour is any atom within about 1.3 times the sum of the covalent radii, which at a saddle can be a mere contact. Energies count from the surface before the step, with any arriving gas far away. An imaginary wavenumber is from DFT's curvature along a direction that the optimiser's model gave, so its size is a lower limit. Stiff vibrations are the harmonic ones above 1300 cm⁻¹, of the atoms around the reacting bonds alone. A slab's gap and edges are those of the whole thin slab at its k-points, surface states and underside included, so they aren't the material's own. Those points omit Γ, so they can overstate even the slab's gap, and serve only to compare states. Where a molecule has no bound empty level, its LUMO is a state of its box. The dipole is the whole cell's, and is positive where its positive end is on top.", "in_order": [{"state": "the surface before the step", "is": "a minimum", "energy_eV": 0.0, "lengths_Å": {"H115–Si9": 3.11, "C113–H115": 1.09, "Si9–C112": 1.9, "Si9–C113": 2.84}, "bonded_neighbours_Å": {"Si9": "C8 1.87, C11 1.88, C112 1.90, C23 1.90", "C112": "H118 1.09, H117 1.09, C113 1.53, Si9 1.90", "C113": "H115 1.09, H114 1.09, H116 1.09, C112 1.53", "H115": "C113 1.09"}, "bader_charges_e": {"Si9": 2.89, "C112": -0.68, "C113": 0.04, "H115": -0.01}, "gap_eV": {"r²SCAN+rVV10": 3.95, "HSE06-D3(BJ)": 4.53}, "band_edges_from_the_vacuum_eV": {"r²SCAN+rVV10": {"highest_filled": -5.46, "lowest_empty": -1.51}, "HSE06-D3(BJ)": {"highest_filled": -5.86, "lowest_empty": -1.33}}, "dipole_e_Å": 0.08}, {"state": "the path's start", "is": "a minimum", "energy_eV": 0.0, "lengths_Å": {"H115–Si9": 2.98, "C113–H115": 1.09, "Si9–C112": 1.9, "Si9–C113": 2.84}}, {"state": "the saddle", "is": "a saddle", "energy_eV": 4.61, "lengths_Å": {"H115–Si9": 1.63, "C113–H115": 1.29, "Si9–C112": 2.96, "Si9–C113": 2.63}, "angles_deg": {"C113–H115–Si9": 127, "C112–Si9–H115": 51, "C113–Si9–H115": 23}, "imaginary_wavenumber_per_cm": 1225, "bonded_neighbours_Å": {"Si9": "H115 1.63, C11 1.84, C8 1.85, C23 1.90", "C112": "H118 1.08, H117 1.08, C113 1.43", "C113": "H114 1.09, H116 1.10, H115 1.29, C112 1.43", "H115": "C113 1.29, Si9 1.63"}, "bader_charges_e": {"Si9": 2.8, "C112": -0.25, "C113": -0.02, "H115": -0.41}, "gap_eV": {"r²SCAN+rVV10": 0.95, "HSE06-D3(BJ)": 1.58}, "dipole_e_Å": -0.17}, {"state": "the path's end", "is": "a minimum", "energy_eV": 1.33, "lengths_Å": {"H115–Si9": 1.49, "C113–H115": 3.04, "Si9–C112": 5.19, "Si9–C113": 4.42}, "bonded_neighbours_Å": {"Si9": "H115 1.49, C8 1.87, C11 1.87, C23 1.88", "C112": "H118 1.08, H117 1.09, C113 1.33", "C113": "H114 1.08, H116 1.08, C112 1.33", "H115": "Si9 1.49"}, "bader_charges_e": {"Si9": 2.88, "C112": -0.04, "C113": -0.04, "H115": -0.7}, "gap_eV": {"r²SCAN+rVV10": 3.95, "HSE06-D3(BJ)": 4.53}, "dipole_e_Å": 0.01}, {"state": "the surface after the step", "is": "a minimum", "lengths_Å": {"H115–Si9": 1.49}, "stiff_vibrations_per_cm": [2159, 3021, 3038], "bonded_neighbours_Å": {"Si9": "H115 1.49, C8 1.87, C11 1.87, C23 1.88", "H115": "Si9 1.49"}, "bader_charges_e": {"Si9": 2.88, "H115": -0.71}, "gap_eV": {"r²SCAN+rVV10": 3.95, "HSE06-D3(BJ)": 4.53}, "band_edges_from_the_vacuum_eV": {"r²SCAN+rVV10": {"highest_filled": -5.6, "lowest_empty": -1.65}, "HSE06-D3(BJ)": {"highest_filled": -5.99, "lowest_empty": -1.46}}, "dipole_e_Å": 0.0}, {"state": "the leaving gas", "is": "a molecule of C₂H₄", "stiff_vibrations_per_cm": [1383, 1472, 1685, 3122, 3139, 3196, 3225], "bonded_neighbours_Å": {"C112": "H117 1.08, H118 1.08, C113 1.32", "C113": "H116 1.08, H114 1.08, C112 1.32"}, "bader_charges_e": {"C112": -0.03, "C113": -0.03}, "homo_lumo_gap_eV": {"r²SCAN+rVV10": 6.24, "HSE06-D3(BJ)": 7.1}}]}, "structures": {"about": "Positions in Å of the reacting groups and the atoms that hold them, with the vacuum along +z. The slab is periodic in its plane, so two bonded atoms may be printed a cell apart. The minima and saddles are r²SCAN+rVV10's.", "the path's start": "C8 6.20 4.39 13.31; Si9 4.45 5.06 13.40; C11 4.47 6.94 13.31; C23 3.55 4.41 11.86; C112 3.77 4.71 15.13; C113 4.80 5.06 16.21; H114 5.66 4.39 16.18; H115 5.17 6.08 16.11; H116 4.36 4.97 17.21; H117 2.89 5.34 15.27; H118 3.44 3.68 15.27", "the saddle": "C8 6.23 4.37 13.28; Si9 4.54 5.12 13.38; C11 4.45 6.95 13.32; C23 3.56 4.41 11.92; C112 2.76 4.55 15.68; C113 4.13 4.82 15.96; H114 4.77 3.99 16.25; H115 4.87 5.21 14.98; H116 4.37 5.73 16.52; H117 2.04 5.29 16.01; H118 2.43 3.52 15.78", "the path's end": "C8 6.19 4.39 13.31; Si9 4.44 5.05 13.34; C11 4.46 6.92 13.32; C23 3.55 4.41 11.82; C112 0.64 4.88 16.87; C113 1.96 5.00 17.00; H114 2.59 4.15 17.23; H115 3.76 4.58 14.58; H116 2.46 5.95 16.87; H117 0.02 5.73 16.63; H118 0.14 3.93 16.98"}, "run_times": ["relaxations with the learned potential PET-MAD and D3(BJ) (118 atoms): 59 s on 8 vCPUs (AMD EPYC).", "search for the step's paths with the learned potential PET-MAD and D3(BJ) (118 atoms): 2,227 s on 16 vCPUs (AMD EPYC).", "r²SCAN+rVV10 relaxation in our DFT code, with the learned potential PET-MAD choosing the steps, 2 runs (112 to 118 atoms): 63 to 95 s each on 16 vCPUs (Intel Xeon, Intel Xeon Platinum 8488C).", "r²SCAN+rVV10 single point in our DFT code, with a search for lower electronic states, 5 runs (112 to 118 atoms): 68 to 223 s each on 16 vCPUs (AMD EPYC, Intel Xeon, Intel Xeon 6975P-C).", "r²SCAN+rVV10 search for saddles and their ends in our DFT code, with the learned potential PET-MAD choosing the steps (118 atoms): 3,523 s on 16 vCPUs (Intel Xeon).", "r²SCAN+rVV10 relaxation of a molecule in our DFT code, with the learned potential PET-MAD choosing the steps (6 atoms): 39 s on 8 vCPUs (Intel Xeon).", "r²SCAN+rVV10 single point of a molecule in our DFT code, with a search for lower electronic states (6 atoms): 50 s on 8 vCPUs (Intel Xeon).", "rev-vdW-DF2 single point of a molecule in our DFT code, with a search for lower electronic states (6 atoms): 16 s on 8 vCPUs (Intel Xeon).", "RPBE single point of a molecule in our DFT code, with a search for lower electronic states (6 atoms): 9 s on 8 vCPUs (Intel Xeon).", "HSE06-D3(BJ) single point of a molecule in our DFT code, with a search for lower electronic states (6 atoms): 16 s on 8 vCPUs (Intel Xeon).", "rev-vdW-DF2 single point in our DFT code, with a search for lower electronic states (118 atoms): 51 s on 16 vCPUs (AMD EPYC).", "RPBE single point in our DFT code, with a search for lower electronic states (118 atoms): 72 s on 16 vCPUs (Intel Xeon).", "HSE06-D3(BJ) single point in our DFT code, with a search for lower electronic states (118 atoms): 463 s on 16 vCPUs (Intel Xeon).", "rev-vdW-DF2 single points on 3 structures in our DFT code, with a search for lower electronic states (118 atoms): 181 s on 16 vCPUs (AMD EPYC).", "RPBE single points on 3 structures in our DFT code, with a search for lower electronic states (118 atoms): 181 s on 16 vCPUs (Intel Xeon).", "HSE06-D3(BJ) single points on 3 structures in our DFT code, with a search for lower electronic states (118 atoms): 900 s on 16 vCPUs (AMD EPYC).", "r²SCAN+rVV10 force constants by finite differences in our DFT code, 4 runs (112 to 118 atoms): 587 to 2,493 s each on 16 vCPUs (Intel Xeon).", "r²SCAN+rVV10 force constants by finite differences in our DFT code (6 atoms): 135 s on 8 vCPUs (Intel Xeon).", "single points of a molecule or a capped cluster in HSE06-D3(BJ), ωB97M-V, r²SCAN+rVV10, in a triple-zeta basis, in our DFT code, 5 runs (6 to 20 atoms): 7 to 21 s each on 8 vCPUs (Intel Xeon).", "CCSD(T) of a molecule or a capped cluster in a triple-zeta basis, with MP2 in a quadruple-zeta one, in our DFT code, 3 runs (20 atoms): 39 to 65 s each on 16 vCPUs (AMD EPYC).", "CCSD(T) of a molecule or a capped cluster in a triple-zeta basis, with MP2 in a quadruple-zeta one, in our DFT code, 2 runs (6 to 14 atoms): 10 to 59 s each on 8 vCPUs (Intel Xeon)."]}